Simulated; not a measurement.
{"formula": "GaAl3P4", "space_group": "P-43m", "property": "point defect", "of": {"defect": "interstitial Al"}, "method": {"name": "HSE06 supercell at one k-point, with the atoms relaxed from where r²SCAN left them after a search in PBEsol, and corrected for its size, with r²SCAN's changes of energy in a larger supercell of 96 atoms", "program": "VASP 6.6.1, with our DFT code for the band gap and the permittivities, and pydefect 0.10.1 for the correction", "known_error": "This sort of defect wasn't checked systematically, but donors' levels deeper than 0.1 eV were 0.3 eV from measured ones on average, and anion vacancies' 0.5 eV; those tests had no larger supercell and no relaxation in the hybrid."}, "notes": ["Each charge's spin was chosen in PBEsol, at a k-point that splits degenerate levels, so a higher one may be the true one. Only its likeliest places were calculated, so a lower one may have been missed. Only the nearest neighbours are listed, so longer bonds may be left out.", "The remaining notes are on the crystal's structure and ground state.", "The gap in r²SCAN is typically 20 to 30% too narrow, by our tests."], "caution": "Some of these results are doubtful; see the notes after them.", "values": {"host_band_gap_eV": 2.31, "stable_charges": null, "transition_levels": [{"charges": "+3/+1", "above_valence_band_eV": 0.9, "below_conduction_band_eV": 1.41}, {"charges": "+1/0", "above_valence_band_eV": null, "below_conduction_band_eV": null}]}, "structure": {"cell": {"a": 5.474}, "sites": [["Ga", "1a", 0, 0, 0], ["Al", "3c", 0, 0.5, 0.5], ["P", "4e", 0.2502, 0.2502, 0.2502]], "relaxed_in": "r²SCAN", "starting_structure": "an ordered model of a disordered alloy, made by putting other elements into a structure from the Materials Project or the Crystallography Open Database and relaxing it with the learned potential PET-OMat"}, "ground_state": {"method": "r²SCAN", "program": "our DFT code", "energy_above_hull_meV_per_atom": 3, "magnetic_order": "none"}, "notes_on_the_results": {"notes": ["Charges from +3 to +1 were calculated, in a supercell of 48 atoms whose images lie 9.5 Å apart. There, at one mean-value k-point, away from Γ, VASP relaxed 20 defect structures with PBEsol, and then, with r²SCAN, the best at each charge that the defect held. A relaxation stops, often at its first step in the second functional, once it is predicted to gain under 4 meV more in the first or 8 meV in the second, and that gain is counted. One that runs out of steps may have up to 50 meV left. The size correction (after Kumagai and Oba) uses a static permittivity of 10.0.", "VASP then relaxed the perfect cell and three of the defect's structures in HSE06, on the same lattice. The perfect cell's atoms hardly moved. The valence-band top is the perfect cell's highest level, moved by r²SCAN's step from its k-point to the true top, and the gap of 2.3 eV is HSE06's by our DFT code.", "The study in r²SCAN has these doubts. No charge more negative than +1 was calculated. The defect may rearrange again to take more carriers, so which of those are stable isn't known. The hybrid started only from its structures, so a level beside a charge of 0 isn't settled here either.", "With r²SCAN, VASP also relaxed the states that are stable or nearly so in a larger supercell, of 96 atoms whose images lie 13.4 Å apart, and corrected them likewise. That changed their energies by −0.03 eV at +3, −0.08 eV at +2 and −0.12 eV at +1. HSE06 wasn't run in that cell, and its energies at those charges are given the same changes.", "As the Fermi level rises through the gap, the defect's charge seems to go from +3 to +1, then 0. (+3/+1) lies 0.90 eV above the valence-band top and 1.41 eV below the conduction-band bottom. It takes more than one electron at once (negative U), and there the charge +2 lies 0.18 eV higher. (+1/0) is shallow: no supercell had that charge, and a hydrogen-like model with a calculated band mass of 1.2 free-electron masses binds it by roughly 0.16 eV. No negative state was found to be stable in the gap.", "Counting from the valence-band top, the study from r²SCAN's energies, in the same gap, has (+3/+1) at 0.88 eV; (+1/0) shallow, about 0.16 eV from the conduction-band bottom by a hydrogen-like model. Not all of that study's levels are settled.", "At a charge of +3, it has 4 P at 2.36 Å and 3 Al at 2.87 Å. At a charge of +1, it has 4 P at 2.31 to 2.46 Å and 1 Ga at 2.57 Å, and one Ga atom has moved 2.4 Å away from it.", "The defect's own relaxation in HSE06 gained 0.00 eV at +3, 0.00 eV at +2 and 0.01 eV at +1.", "The following capture's numbers are only for information, and aren't settled, since one of its two states isn't counted as stable. At a charge of +3 the defect can capture an electron from the conduction-band bottom, which frees 1.23 eV. The atoms then move, by 0.8 amu^½ Å in mass-weighted distance, and give 0.08 eV to phonons, so the emission peaks at 1.16 eV. They relax too little within the cell for the phonons' energy to be told from noise, but by a classical estimate the band is 0.15 eV wide at half its height at 300 K. As it came, that energy is 39 meV, for a Huang–Rhys factor of 2.0, which is only for information. The two states' parabolas cross 4.3 eV up, which is the classical barrier to capture without light. Any error in HSE06's gap passes into these energies. This capture is at the level (+3/+2), 1.08 eV above the valence-band top and 1.23 eV below the conduction-band bottom. That isn't among the levels above, since the state at a charge of +2 misses being stable by 0.18 eV where it comes nearest. In that state, with one unpaired electron and 39% of the atoms' spin on one Al and one Ga, it has 4 P at 2.39 Å and 6 Al at 2.85 to 2.88 Å. With so little relaxation the barrier can't be told from noise either. In our one test, HSE06 put the emission of C in GaN 0.6 eV too low.", "No run was made at a charge of 0, so a deeper state there isn't ruled out. No run was made at a negative charge, since the search stops where PBEsol shows no level of the defect's own for more electrons, so such a state isn't ruled out. At charges of +3 and +1, five of the structures began with this Al exchanged with a nearby Ga. Low-lying results were relaxed at neighbouring charges too. The promising ones were relaxed with r²SCAN too, and were to count only where they lay over 0.05 eV below the best other structure. In VASP's runs with r²SCAN, in the first supercell, those led to a lower structure than the rest of the search did, by 0.80 eV at +1. At +1 this Al has taken the place of one Ga, and lies 0.20 Å from that site. So the defect is there really Al on Ga's site, with an interstitial Ga 2.55 Å away. At +1 that Ga has 4 Al at 2.55 Å and 6 P at 2.76 Å. No barrier between the forms was calculated, so a higher one may persist, with other levels. With a shallow or a trapped carrier, the defect keeps the form that it has at the charge which binds that carrier. Not every stable charge has that form, and a level between two forms holds only in equilibrium, since the atoms have to change places. Once this Al has the site of one Ga, and that atom lies about 4.3 Å away or more, the two are taken as separate defects, and aren't counted here. Those may together cost less."]}, "run_times": {"this_property": ["Our DFT code, r²SCAN single point (8 atoms, 54 k-points): 3 s on 4 vCPUs (AMD EPYC 9R45).", "Our DFT code, HSE06 single point with band energies (8 atoms, 54 k-points, bands at 1 k-point): 11 s on 16 vCPUs (AMD EPYC).", "Our DFT code, r²SCAN single point with band energies (8 atoms, 108 k-points, bands at 4 k-points): 4 s on 4 vCPUs (AMD EPYC).", "Our DFT code, r²SCAN DFPT Γ-point phonons, permittivity and Born charges with their ground state (8 atoms, 5×5×5 k-mesh, 5×5×5 k-mesh for the density and further k-points of its own for the field's response): 39 s on 4 vCPUs (Intel Xeon 6975P-C).", "pydefect, finite-size charge corrections, 32 runs: 2 to 4 s each on 4 vCPUs, summing to 78 s.", "Its runs, timed or not, include those on the perfect crystal, and the semilocal search for the defect's structures."]}}